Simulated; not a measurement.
{"formula": "ZnNi3B4O10", "space_group": "P1", "property": "magnetic ordering temperature, exchange couplings and magnons", "method": {"name": "r²SCAN+U (U = 2.4 eV on Ni) fit to collinear orders' energies, with a classical Monte Carlo", "program": "The DFT code and UppASD 6.0.2", "known_error": "On oxides and fluorides with a U it was mostly too low, and came within a quarter of the measured ordering temperature for 7 of 9 in our first test but only 1 of 11 in a second, where it gave 0.1 to 2 times the measured one, and it was far too high for a ferromagnetic iodide."}, "notes": ["The couplings are from the energies of collinear orders, with the relaxed crystal held. 27 runs were made, in cells of up to 36 atoms. The k-meshes have 30 to 60 points.", "The magnons are from linear spin-wave theory without anisotropy.", "The Curie–Weiss temperature is much rougher than an ordering temperature, and can have the wrong sign where couplings compete.", "A coupling's neighbours are the number of such pairs that an atom of its first site has, on average.", "With the same couplings, quantum spins S would have mean-field and Curie–Weiss temperatures (S + 1)/S times as large as these classical ones.", "With a U the couplings and magnons may still be too strong. Classical spins order too low, which can hide that in the temperature.", "An element's sites are numbered as they come in the structure.", "The remaining notes are on the crystal's structure and ground state.", "In our tests on oxides of divalent Mn or Ni, the gap in r²SCAN with a U was mostly too narrow, by up to 1.8 eV.", "r²SCAN+U can choose the wrong magnetic order, or give one to a crystal that really has none."], "caution": "Some of these results are doubtful; see the notes after them.", "values": {"neel_temperature_K": 31, "mean_field_temperature_K": 46, "curie_weiss_temperature_K": 22, "model_keeps_the_order": true, "magnon_bandwidth_meV": 17, "fastest_magnon_speed_km_per_s": 2.1, "slowest_magnon_speed_km_per_s": 1.5, "mean_spins_with_what_they_induce_μB": {"Ni1": 2.0, "Ni2": 2.0, "Ni3": 2.0}, "chief_couplings": [{"pair": "Ni2–Ni3", "distance_Å": 3.09, "neighbours": 1, "spins": "parallel", "J_meV": 1.52}, {"pair": "Ni2–Ni3", "distance_Å": 3.11, "neighbours": 1, "spins": "parallel", "J_meV": 2.12}, {"pair": "Ni2–Ni3", "distance_Å": 4.78, "neighbours": 1, "spins": "opposed", "J_meV": -0.31}, {"pair": "Ni2–Ni3", "distance_Å": 4.92, "neighbours": 1, "spins": "opposed", "J_meV": -0.31}, {"pair": "Ni1–Ni1", "distance_Å": 3.1, "neighbours": 2, "spins": "parallel", "J_meV": 2.39}, {"pair": "Ni2–Ni2", "distance_Å": 3.1, "neighbours": 2, "spins": "parallel", "J_meV": 2.1}, {"pair": "Ni3–Ni3", "distance_Å": 3.1, "neighbours": 2, "spins": "parallel", "J_meV": 2.16}, {"pair": "Ni1–Ni3", "distance_Å": 3.12, "neighbours": 1, "spins": "parallel", "J_meV": 1.82}, {"pair": "Ni1–Ni3", "distance_Å": 3.12, "neighbours": 1, "spins": "parallel", "J_meV": 1.23}, {"pair": "Ni1–Ni3", "distance_Å": 5.21, "neighbours": 1, "spins": "opposed", "J_meV": -0.18}, {"pair": "Ni1–Ni3", "distance_Å": 5.34, "neighbours": 1, "spins": "opposed", "J_meV": -0.91}, {"pair": "Ni1–Ni2", "distance_Å": 4.77, "neighbours": 1, "spins": "opposed", "J_meV": -0.07}, {"pair": "Ni1–Ni2", "distance_Å": 5.04, "neighbours": 1, "spins": "opposed", "J_meV": -2.51}, {"pair": "Ni1–Ni2", "distance_Å": 5.37, "neighbours": 1, "spins": "parallel", "J_meV": -0.2}, {"pair": "Ni1–Ni2", "distance_Å": 5.56, "neighbours": 1, "spins": "opposed", "J_meV": -0.44}, {"pair": "Ni1–Ni2", "distance_Å": 5.91, "neighbours": 1, "spins": "opposed", "J_meV": 0.18}]}, "structure": {"cell": {"a": 3.104, "b": 6.178, "c": 9.135, "alpha": 104.26, "beta": 90.3, "gamma": 91.89}, "sites": [["Zn", "1a", -0.0001, 0.0019, 0.0042], ["Ni", "1a", 0.4613, 0.4207, 0.7079], ["Ni", "1a", 0.4926, 0.8372, 0.2565], ["Ni", "1a", 0.9731, 0.5947, 0.463], ["B", "1a", 0.0375, 0.5332, 0.0013], ["B", "1a", 0.0661, 0.0933, 0.5276], ["B", "1a", 0.3982, 0.3371, 0.1936], ["B", "1a", 0.4319, 0.8964, 0.7175], ["O", "1a", 0.1785, 0.3574, 0.0609], ["O", "1a", 0.2888, 0.0722, 0.6592], ["O", "1a", 0.4732, 0.5239, 0.3087], ["O", "1a", 0.478, 0.6918, 0.62], ["O", "1a", 0.5034, 0.9413, 0.8668], ["O", "1a", 0.5103, 0.1258, 0.186], ["O", "1a", 0.9589, 0.3081, 0.5393], ["O", "1a", 0.9648, 0.4923, 0.852], ["O", "1a", 0.9923, 0.7384, 0.1008], ["O", "1a", 0.9886, 0.9094, 0.4124]], "relaxed_in": "r²SCAN+U (U = 2.4 eV on Ni)", "starting_structure": "a calculated one from the Materials Project"}, "ground_state": {"method": "r²SCAN+U", "program": "dft", "energy_above_hull_meV_per_atom": 19, "magnetic_order": "antiferromagnetic"}, "notes_on_the_results": {"notes": ["They are fitted to E = −Σ J e·e over pairs of unit vectors, so a positive J favours parallel spins. There are 16 couplings, out to 5.9 Å, which take in those of longer bonds. The fit has no separate term for 5 bonds within that reach, the shortest at 5.35 Å, so their couplings are either missing or taken in by others. The model lacks a coupling between spins two steps apart along a row of neighbours, at 6.2 Å, which no order in a merely doubled cell can show. The fit misses the energies by 0.01 meV per spin, where those energies span 9.5 meV per spin.", "All of one atom's couplings add up to: Ni1 +11.6, Ni2 +11.1, Ni3 +12.7 meV. In such a sum each counts as positive where it favours this order. In the model, parallel spins lie 3.0 meV per spin above this order, with the structure held.", "In the model this order is stable against every small turn, so no spiral, canting or other order lies lower. But the coupling that the model lacks, two steps along a row, can turn such an order into a spiral, and usually lowers the ordering temperature. So a spiral isn't ruled out for the crystal."]}, "run_times": {"this_property": ["r²SCAN+U single point, 27 runs (spin-polarised): from 11 s (18 atoms, 60 k-points) to 29 s (36 atoms, 36 k-points) on 16 vCPUs (AMD EPYC), summing to 8.7 min.", "UppASD, classical Heisenberg Monte Carlo temperature scan with the model's ground state and spin waves (6 spins and 32 couplings per cell, supercells of some thousands of spins): 28 s on 16 vCPUs (AMD EPYC).", "Together these used 2.5 vCPU-hours."]}}